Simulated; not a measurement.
{"formula": "Sc6SiS5", "space_group": "C2/m", "property": "optical response and colour of a metal", "method": {"name": "r²SCAN", "program": "dft", "known_error": "In our tests on 21 metals, its reflectance near 633 nm missed the measured one by 4 percentage points in the median, but by 19 to 28 in copper, TiN and AuAl₂, and in an earlier test by 38 in VN."}, "notes": ["The spectrum is that of independent particles, without local fields or spin–orbit coupling. The free electrons' damping isn't calculated, but taken as 0.1 eV. The transitions between bands are smeared by 0.1 eV, and their lifetimes, which would smooth peaks and dips, are left out.", "A reflectance is a flat surface's at normal incidence, and the colour is that of its mirror reflection in daylight. They and ε are means over polarisations. The film is free-standing and has that mean ε, and the sunlight is AM1.5G. The sphere is far smaller than the wavelength, and a value for a range is a mean over photon energy. The dip is the lowest clear local minimum from 390 to 750 nm, and its place is only rough.", "The lowest plasmon is taken as the first energy at which ε₁ rises through zero with an ε₂ under 2, or under 5 if that zero is sharp. The strongest peak of energy loss can lie far higher. Over 8 eV ε₁ often grazes zero, so the plasmon can be many eV wide, and another zero could have counted. Its energy hasn't been tested against measurement."], "values": {"unscreened_plasma_energy_of_free_electrons_eV": 4.63, "least_unscreened_plasma_energy_over_polarisations_eV": 4.37, "polarisation_of_plasmon_and_onset": "in the direction in which the crystal conducts best", "lowest_plasmon_eV": 19.11, "interband_onset_eV": null, "reflectance_percent": {"450 nm": 31, "550 nm": 28, "633 nm": 19, "650 nm": 18}, "permittivity_at_633_nm": {"ε1": 2.4, "ε2": 3.6}, "dip_in_reflectance": {"wavelength_nm": 660, "reflectance_percent": 17}, "interband_ε2": {"0.5 eV": 33, "0.75 eV": 9.0, "1 eV": 3.7, "1.25 eV": 2.3, "1.5 eV": 1.8, "2 eV": 3.6, "3 eV": 6.4, "5 eV": 5.6}, "colour_CIELAB": {"L*": 59, "a*": -9, "b*": -7, "C*": 11}, "sunlight_absorbed_by_an_opaque_piece_percent": 47, "daylight_through_a_10_nm_film_percent": 56, "width_of_hyperbolic_range_eV": 0.0, "absorption_of_a_small_sphere_in_water_um2_per_um3": {"400 to 700 nm": 21, "700 to 1350 nm": 22}, "mean_interband_ε2_from_800_to_2500_nm": 7.1}, "structure": {"cell": {"a": 6.442, "b": 11.165, "c": 6.446, "beta": 109.47}, "sites": [["Sc", "4i", 0.2467, 0, 0.7549], ["Sc", "8j", 0.2464, 0.1638, 0.247], ["Si", "2a", 0, 0, 0], ["S", "2d", 0, 0.5, 0.5], ["S", "4g", 0, 0.3332, 0], ["S", "4h", 0, 0.1681, 0.5]], "relaxed_in": "r²SCAN", "starting_structure": "a calculated one from the Alexandria database"}, "ground_state": {"method": "r²SCAN", "program": "dft", "energy_above_hull_meV_per_atom": 3, "magnetic_order": "none"}, "notes_on_the_results": {"notes": ["The free electrons' plasma energy is 4.63 eV (4.9 at 46° from c, 4.6 along b and 4.4 at 27° from a). The plasmon is given for light polarised in the direction in which the crystal conducts best. That polarisation's ε₁ first rises through zero at 1.78 eV, but with an ε₂ of 2.9 that is too damped to count as a plasmon. With such a loss a zero counts only if its width is under a fifth of its energy, and this one's width is 0.40 eV. The lowest zero that is sharp, or has little loss, is the plasmon at 19.11 eV.", "Up to 8 eV, the mean ε₂ of the transitions between bands has local peaks of 7.1 at 2.6 eV and 6.9 at 5.6 eV. For light polarised in the direction in which the crystal conducts best, the ε₂ of the transitions between bands is already over 1 at 0.3 eV, the lowest energy that is looked at, so no onset is given. A clear window, in which it stays under 1 just above the plasmon, is looked for only where the plasmon lies under 5 eV.", "Between 0.5 and 5 eV, a small sphere of it in water absorbs with its most prominent peak at 1.59 eV, where its cross-section for each volume is 71 μm² per μm³ and ε is −3.4 + 2.3i for the polarisation that absorbs most. The sphere's plasmon needs ε₁ near −3.5 and a small ε₂."]}, "run_times": {"this_property": ["r²SCAN single point with independent-particle optics (12 atoms, 288 k-points, 94 empty bands): 29 min on 16 vCPUs (AMD EPYC)."]}}